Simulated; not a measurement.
{"formula": "Sr2Pd2In", "space_group": "C2/c", "property": "lattice thermal conductivity", "of": {"temperature_K": 300}, "method": {"name": "the phonons' Boltzmann equation with three-phonon, four-phonon and isotope scattering but none by electrons, and wave-like tunnelling between branches, on forces from r²SCAN", "program": "The DFT code, phono3py 4.13 and FourPhonon 1.3, with our own scripts for the force constants", "known_error": "In our test on six metals, against the lattice's part in published calculations that have the electrons' scattering, three came within 15% and three were about 2 to 4 times too high, and four carbides and nitrides that we checked for their high values were 4 to 9 times too high."}, "notes": ["The conductivity is a mean over directions, for the perfect lattice as it is at 0 K, whether or not that survives to this temperature.", "The force constants were fitted to the forces in 142 randomly displaced supercells, without the long-range forces of Born charges, which need a gap.", "In r²SCAN the crystal has no gap, or one of under 0.1 eV. Heat that electrons carry, which is most of a good metal's, is left out, and so is their scattering of phonons. In our test, InAs, InSb and black phosphorus, whose calculated gaps are under 0.1 eV, came within 13% of their measured conductivities. Cu, TiC and θ-TaN came within 15% of the lattice's part in published calculations that have that scattering, but W was 4 times as high. Al was about 2 to 3.5 times as high as published even without it.", "The strongest bonds set the cubic forces' share, which says little of a loosely held atom.", "The carriers' medians are weighted by the heat that each mode carries, and that of the free path needn't be the product of the other two. These medians follow whichever modes still carry the heat, so more scattering can raise them.", "Branches are counted from the lowest at each wavevector.", "The phonons' mesh has 1,078 wavevectors, and a listed mode's share of the heat is that of all its equivalent wavevectors together. The modes nearest Γ also stand for the longer waves that the mesh misses, so their shares, and those of the lowest frequencies, depend on the mesh.", "Tunnelling between branches is in the conductivity, and is left out of the shares of the heat and of the medians. Tunnelling isn't calculated again for any figure in grains, with one isotope or without four-phonon scattering.", "The grains' walls are taken to scatter every phonon.", "The heat capacity and the diffusivity too are the vibrations' alone.", "The supercells' electrons are smeared by 0.2 eV, which weakens any anomaly that comes from the Fermi surface.", "Wavevectors q are in the reciprocal axes of the conventional cell."], "caution": "The crystal's structure or ground state is in some doubt; see the notes after the results.", "structure": {"cell": {"a": 10.467, "b": 6.049, "c": 8.356, "beta": 103.71}, "sites": [["Sr", "8f", 0.1483, 0.1409, 0.1473], ["Pd", "8f", 0.1338, 0.3635, 0.503], ["In", "4e", 0, 0.6332, 0.25]], "relaxed_in": "r²SCAN", "starting_structure": "a measured one from the Crystallography Open Database"}, "values": {"conductivity_W_per_m_K": 2.1, "conductivity_by_axis_W_per_m_K": {"a": 2.2, "b": 1.7, "c": 2.4}, "principal_conductivities_W_per_m_K": [1.7, 2.0, 2.5], "isotopically_pure_conductivity_W_per_m_K": 2.1, "conductivity_in_100_nm_grains_W_per_m_K": 1.6, "lattice_thermal_diffusivity_mm2_per_s": 1.3, "isochoric_heat_capacity_MJ_per_m3_K": 1.58, "heat_carriers": {"median_free_path_nm": 15, "median_speed_km_per_s": 1.7, "median_lifetime_ps": 7.8, "percent_of_heat_capacity_that_carries_half_the_heat": 2.0}, "frequency_below_which_heat_is_carried_cm-1": {"50%": 43, "90%": 97}, "percent_of_heat_by_frequency_cm-1": {"0 to 20": 17, "20 to 40": 28, "40 to 60": 21, "60 to 80": 15, "80 to 100": 11, "100 to 120": 7, "over 120": 2}, "percent_of_heat_by_branch": {"1": 18, "2": 20, "3": 24, "4": 5, "5": 6, "6": 2, "7 to 30": 24}, "modes_that_carry_the_most_heat": [{"branch": 3, "at": "q = (1/7, 0, 0)", "equivalent_wavevectors": 2, "frequency_cm-1": 16, "speed_km_per_s": 3.5, "lifetime_ps": 64, "percent_of_heat": 1.9}, {"branch": 3, "at": "q = (0, 1/11, 0)", "equivalent_wavevectors": 2, "frequency_cm-1": 17, "speed_km_per_s": 3.5, "lifetime_ps": 54, "percent_of_heat": 1.8}, {"branch": 3, "at": "q = (1/7, 1/11, 0)", "equivalent_wavevectors": 4, "frequency_cm-1": 24, "speed_km_per_s": 3.4, "lifetime_ps": 30, "percent_of_heat": 1.6}, {"branch": 3, "at": "q = (0, 1/11, 1/7)", "equivalent_wavevectors": 4, "frequency_cm-1": 27, "speed_km_per_s": 3.5, "lifetime_ps": 24, "percent_of_heat": 1.5}, {"branch": 3, "at": "q = (0, 0, 1/7)", "equivalent_wavevectors": 2, "frequency_cm-1": 21, "speed_km_per_s": 3.6, "lifetime_ps": 34, "percent_of_heat": 1.4}, {"branch": 3, "at": "q = (1/7, 1/11, −1/7)", "equivalent_wavevectors": 4, "frequency_cm-1": 30, "speed_km_per_s": 3.6, "lifetime_ps": 20, "percent_of_heat": 1.2}, {"branch": 2, "at": "q = (1/7, 1/11, 0)", "equivalent_wavevectors": 4, "frequency_cm-1": 13, "speed_km_per_s": 2.1, "lifetime_ps": 48, "percent_of_heat": 1.0}, {"branch": 2, "at": "q = (0, 1/11, 0)", "equivalent_wavevectors": 2, "frequency_cm-1": 10, "speed_km_per_s": 2.0, "lifetime_ps": 89, "percent_of_heat": 1.0}], "heat_capacity_weighted_anharmonic_linewidth_percent_of_frequency": 1.5, "cubic_forces_at_classical_thermal_displacements_percent_of_harmonic": 23, "four_phonon_percent_of_heat_carrying_phonons_scattering": 10, "tunnelling_percent_of_conductivity": 7}, "ground_state": {"method": "r²SCAN", "program": "dft", "energy_above_hull_meV_per_atom": 0, "magnetic_order": "none"}, "notes_on_the_results": {"notes": ["The direction of the lowest principal value lies along b.", "The conductivity would be 12% higher without four-phonon scattering, and unchanged in the relaxation-time approximation.", "Our own correction for the longest sound waves, which phono3py's mesh samples poorly, gives 8% of the conductivity.", "A separate calculation of its harmonic spectrum, by frozen waves, found no imaginary mode at its own wavevectors.", "The remaining notes are on the crystal's structure and ground state.", "Learned potentials relaxed some other structures of this formula and put them higher, and DFT didn't calculate them, so one may still be lower."]}, "run_times": {"this_property": ["Drawing of randomly displaced supercells: 1 s on 4 vCPUs (AMD EPYC).", "r²SCAN single point, 146 runs: from 14 s (30 atoms, 16 k-points) to 4.6 min (50 atoms, 48 k-points) on 16 vCPUs, summing to 2.7 h.", "phono3py and FourPhonon, phonon Boltzmann transport with three-phonon scattering and randomly sampled four-phonon processes, after a fit of force constants to given forces (10 atoms, 1,078 three-phonon q-points): 5.5 min on 16 vCPUs (AMD EPYC).", "Together these used 44 vCPU-hours."]}}